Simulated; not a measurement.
{"formula": "Fe4Ni15Si", "space_group": "P4/mmm", "property": "plasma frequency and Fermi velocity", "method": {"name": "r²SCAN", "program": "The DFT code and BoltzTraP2 26.3.1", "known_error": "In our tests on 28 metals, its plasma frequencies missed the measured ones by 13% in the median and were mostly too high, most of all in the magnets Fe and FeSn, at 1.7 and 2.6 times the measured."}, "notes": ["BoltzTraP2 interpolated the bands from 1600 irreducible k-points. The sums over the Fermi surface are at 300 K, without spin–orbit coupling. The plasma frequency is Drude's, unscreened. All electrons are taken to have one mean free path λ, which isn't calculated. Correlations that make electrons heavier are left out.", "These are the figures of the magnetic order that is given, and can change much with that order.", "The remaining notes are on the crystal's structure and ground state.", "r²SCAN puts the magnetic metals Cr, Fe and Co too low in energy beside many of their compounds, so one that has been made can seem unstable, most of all where that element is among its competing phases.", "r²SCAN can give a metal moments that are too large, or that the real one lacks, and can choose the wrong order."], "caution": "The crystal's structure or ground state is in some doubt; see the notes after the results.", "structure": {"cell": {"a": 3.509, "c": 17.495}, "sites": [["Fe", "2g", 0, 0, 0.1986], ["Fe", "2g", 0, 0, 0.3993], ["Ni", "1c", 0.5, 0.5, 0], ["Ni", "2e", 0, 0.5, 0.5], ["Ni", "2h", 0.5, 0.5, 0.1981], ["Ni", "2h", 0.5, 0.5, 0.3994], ["Ni", "4i", 0, 0.5, 0.0978], ["Ni", "4i", 0, 0.5, 0.2988], ["Si", "1a", 0, 0, 0]], "relaxed_in": "r²SCAN", "starting_structure": "a calculated one from the Alexandria database"}, "values": {"plasma_frequency_eV": 4.63, "rms_fermi_velocity_1e5_m_per_s": 3.8, "resistivity_times_mean_free_path_1e-16_ohm_m2": 12.0, "lowest_plasma_frequency_eV": 4.11, "highest_plasma_frequency_eV": 4.87, "resistivity_times_mean_free_path_along_best_axis_1e-16_ohm_m2": 10.7, "resistivity_times_mean_free_path_along_worst_axis_1e-16_ohm_m2": 16.0, "spin_polarisation_of_current_percent": 67}, "ground_state": {"method": "r²SCAN", "program": "dft", "energy_above_hull_meV_per_atom": 9, "magnetic_order": "ferromagnetic", "kind_of_order_is_decided_in_this_method": false}, "notes_on_the_results": {"notes": ["The plasma frequency is 4.87 eV in the ab plane and 4.11 along c, with a root mean square of 4.63.", "The resistivity times λ is 10.7 × 10⁻¹⁶ Ω m² in the ab plane and 16.0 along c, with a harmonic mean of 12.0.", "The mean plasma frequency is 4.23 eV for the majority spin and 1.89 eV for the minority spin, which add in squares. In these sums the two spins have 0.14 and 0.48 states per eV and atom, with root-mean-square velocities of 7.35 and 1.76 × 10⁵ m/s. With one relaxation time, the current's spin polarisation is 67%, in favour of the majority spin.", "The remaining notes are on the crystal's structure and ground state.", "The magnetic order is undecided, since the lowest states are too close to rank with confidence."]}, "run_times": {"this_property": ["r²SCAN single point with band energies, 25 runs (20 atoms, 968 k-points, spin-polarised): from 52 s (bands at 132 k-points) to 2.9 min (bands at 160 k-points) on 16 vCPUs, summing to 46 min.", "BoltzTraP2, band interpolation and Boltzmann transport, 5 runs (20 atoms): from 19 s (33 bands, 56 irreducible k-points) to 46 s (37 bands, 1,600 irreducible k-points) on 4 vCPUs, summing to 2.6 min.", "Together these used 13 vCPU-hours."]}}